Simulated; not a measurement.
{"formula": "Mo2CoNi", "space_group": "Pmmm", "property": "plasma frequency and Fermi velocity", "method": {"name": "r²SCAN", "program": "The DFT code and BoltzTraP2 26.3.1", "known_error": "In our tests on 28 metals, its plasma frequencies missed the measured ones by 13% in the median and were mostly too high, most of all in the magnets Fe and FeSn, at 1.7 and 2.6 times the measured."}, "notes": ["BoltzTraP2 interpolated the bands from 2276 irreducible k-points. The sums over the Fermi surface are at 300 K, without spin–orbit coupling. The plasma frequency is Drude's, unscreened. All electrons are taken to have one mean free path λ, which isn't calculated. Correlations that make electrons heavier are left out.", "These are the figures of the magnetic order that is given, and can change much with that order.", "The remaining notes are on the crystal's structure and ground state.", "r²SCAN puts the magnetic metals Cr, Fe and Co too low in energy beside many of their compounds, so one that has been made can seem unstable, most of all where that element is among its competing phases.", "r²SCAN can give a metal moments that are too large, or that the real one lacks, and can choose the wrong order."], "values": {"plasma_frequency_eV": 5.13, "rms_fermi_velocity_1e5_m_per_s": 4.3, "resistivity_times_mean_free_path_1e-16_ohm_m2": 9.35, "lowest_plasma_frequency_eV": 4.52, "highest_plasma_frequency_eV": 5.5, "resistivity_times_mean_free_path_along_best_axis_1e-16_ohm_m2": 8.48, "resistivity_times_mean_free_path_along_worst_axis_1e-16_ohm_m2": 11.3}, "structure": {"cell": {"a": 2.646, "b": 3.691, "c": 5.316}, "sites": [["Mo", "2q", 0, 0, 0.2469], ["Co", "1f", 0.5, 0.5, 0], ["Ni", "1h", 0.5, 0.5, 0.5]], "relaxed_in": "r²SCAN", "starting_structure": "a calculated one from the Alexandria database"}, "ground_state": {"method": "r²SCAN", "program": "dft", "energy_above_hull_meV_per_atom": 99, "magnetic_order": "antiferromagnetic"}, "notes_on_the_results": {"notes": ["The plasma frequency is 5.50 eV along c, 5.33 along a and 4.52 along b, with a root mean square of 5.13. On their own k-mesh, these sums have 0.71 states per eV and atom at the Fermi level.", "The resistivity times λ is 8.48 × 10⁻¹⁶ Ω m² along a, 8.74 along c and 11.3 along b, with a harmonic mean of 9.35."]}, "run_times": {"this_property": ["r²SCAN single point with band energies, 11 runs (8 atoms, 1,008 k-points, spin-polarised): from 12 s (bands at 310 k-points) to 30 s (bands at 320 k-points) on 16 vCPUs, summing to 4.0 min.", "BoltzTraP2, band interpolation and Boltzmann transport, 4 runs (8 atoms, 14 bands): from 8 s (124 irreducible k-points) to 35 s (2,276 irreducible k-points) on 4 vCPUs (AMD EPYC), summing to 67 s.", "Together these used 68 vCPU-minutes."]}}